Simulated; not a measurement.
{"formula": "MgNi9In2", "space_group": "R-3m", "property": "Bader charges", "method": {"name": "r²SCAN, with Bader's analysis of the density", "program": "our DFT code", "known_error": "In our tests on over 100 crystals, our DFT code's and VASP's mean charges of an element differed by 0.01 e in the median, and by about 0.3 e at most, in perchlorates, where our DFT code's match a calculation with all the electrons."}, "notes": ["Sites are numbered by element in the order of the structure's list, and are given only where an element's atoms differ by 0.05 e or more.", "A Bader charge is not an oxidation state: in a salt it's usually smaller, and in an alloy it also counts how the atoms share the space.", "Our own script averages the atoms' charges, and gives any maximum of the density on a bond between two like atoms of a non-metal or metalloid to those atoms.", "Electrons between the atoms, as in an electride, count as an atom's unless the density has a maximum there.", "The remaining notes are on the crystal's structure and ground state.", "r²SCAN can give a metal moments that are too large, or that the real one lacks, and can choose the wrong order."], "values": {"mean_charges_e": {"Mg": 1.64, "Ni": -0.31, "In": 0.58}, "charges_of_unlike_sites_e": {"Ni1": -0.27, "Ni2": -0.37, "Ni3": -0.3}, "mean_basin_volumes_Å3": {"Mg": 5.9, "Ni": 13.0, "In": 16.2}}, "structure": {"cell": {"a": 4.779, "c": 23.586}, "sites": [["Mg", "3a", 0, 0, 0], ["Ni", "3b", 0, 0, 0.5], ["Ni", "6c", 0, 0, 0.3339], ["Ni", "18h", 0.1654, 0.8346, 0.2507], ["In", "6c", 0, 0, 0.1385]], "relaxed_in": "r²SCAN", "starting_structure": "a calculated one from the Alexandria database"}, "ground_state": {"method": "r²SCAN", "program": "our DFT code", "energy_above_hull_meV_per_atom": 91, "magnetic_order": "ferromagnetic"}, "run_times": {"this_property": ["Our DFT code, r²SCAN single point with Bader charges (12 atoms, 784 k-points, spin-polarised): 30 s on 16 vCPUs (AMD EPYC)."]}}